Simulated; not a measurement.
{"formula": "FeIrO4", "space_group": "P2/c", "property": "magnetic moments under pressure", "method": {"name": "r²SCAN+U (U = 2.5 eV on Fe), from cells of slightly less and more volume with the shape and atoms relaxed, at 0 K", "program": "dft", "known_error": "In our tests of r²SCAN on three strongly magnetic metals, the net moment's fall with pressure was within 12% of the measured one in two of them, but three times too small in YFe₂, and in 29 crystals whose d ln m/d ln V was 1 or more, another meta-GGA found no magnetic order in half, and typically differed by a factor of two in the rest."}, "notes": ["The values leave out spin–orbit coupling.", "The remaining notes are on the crystal's structure and ground state.", "The magnetic orders were compared without spin–orbit coupling, which is strong on Ir, and can change which is lowest.", "r²SCAN+U can choose the wrong magnetic order, or give one to a crystal that really has none."], "caution": "Some of these results are doubtful; see the notes after them.", "structure": {"cell": {"a": 4.417, "b": 5.582, "c": 5.087, "beta": 91.49}, "sites": [["Fe", "2e", 0, 0.1484, 0.25], ["Ir", "2f", 0.5, 0.6513, 0.25], ["O", "4g", 0.2361, 0.1185, 0.5851], ["O", "4g", 0.2702, 0.388, 0.0751]], "relaxed_in": "r²SCAN+U (U = 2.5 eV on Fe)", "starting_structure": "a calculated one from the Open Quantum Materials Database"}, "values": {"log_moment_slope_with_log_volume": 0.46, "hydrostatic_bulk_modulus_GPa": 200}, "ground_state": {"method": "r²SCAN+U", "program": "dft", "energy_above_hull_meV_per_atom": 56, "magnetic_order": "ferrimagnetic"}, "notes_on_the_results": {"notes": ["With 2% less and more volume (steps of 0.02 in ln V), and the shape and atoms relaxed, in the same magnetic order, the pressure changes by +4.19 and −3.83 GPa, which is a bulk modulus of 200 GPa. Each 1% of volume changes a by 0.51%, b by 0.26% and c by 0.23%, and the angles too.", "The integral of the spin density's size, which is 0.91 μB per atom, changes by −0.93% when squeezed and by +0.90% when stretched, so d ln m/d ln V is 0.46. The net moment changes by +0.005 and −0.005 μB per formula unit.", "Its elastic constants didn't settle whether the structure is mechanically stable, and these results are for it with its symmetry kept.", "The remaining notes are on the crystal's structure and ground state.", "Another structure of this formula, one from Alexandria in space group I4_1md, lies 48 meV per atom below the crystal.", "The crystal comes out as a metal with its U, which suits insulators: a U favours moments, and an order of charges or orbitals that would open a gap can be missed."]}, "run_times": {"this_property": ["r²SCAN+U relaxation in a fixed cell, 7 runs (12 atoms, 672 k-points, spin-polarised): from 44 s (3 steps) to 99 s (5 steps) on 16 vCPUs (Intel Xeon), summing to 8.2 min."]}}